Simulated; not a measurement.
{"formula": "Sc4CuAl", "space_group": "Cm", "property": "orbital make-up of the electronic states", "method": {"name": "r²SCAN, with Löwdin's projections of the states", "program": "our DFT code", "known_error": "In our tests on 61 crystals, our DFT code and VASP agreed within 0.05 eV on a centre and 1 point on a share nine times in ten, but another choice of orbitals often changes a share by 10 to 60% of itself, and typically moves a centre by 0.1 eV, or by 0.3 for an early metal's d and 0.7 for a metal's p."}, "notes": ["Our DFT code projects the states on free atoms' orbitals, made orthogonal by Löwdin's method, and our own script averages over energy, so counts and shares are approximate.", "A shell's centre is the mean energy of the middle 80% of its filled states, over all its element's atoms, and its marks are the means around their 10% and 90% points. Its count includes its share of the bonds, so a formally empty shell has one too.", "Energies are from the Fermi level, and states are counted down to −12 eV, or −17 for Sc 3d and Al 3p. A shell may have gaps between its marks, so its centre is a mean and needn't be a level. Weight in a distant band can pull a mark far out, and the centre too.", "Densities of states are of both spins, and are converged to about 5%, except beside narrow peaks and in dips. Those at the Fermi level are averaged over about 0.1 eV, so beside a steep edge they take in its tail.", "The rest of the states lies in shells that aren't named, such as most elements' outer s, or in no orbital, as between the atoms. Most metals' empty p shells aren't projected on, so their neighbours' counts and shares take in part of that weight.", "The d shell of Sc is wide enough to take in part of the neighbours' states, so its weight in the filled states and at the Fermi level can be too high.", "The remaining notes are on the crystal's structure and ground state.", "r²SCAN can give a metal moments that are too large, or that the real one lacks, and can choose the wrong order."], "caution": "The crystal's structure or ground state is in some doubt; see the notes after the results.", "structure": {"cell": {"a": 11.227, "b": 3.374, "c": 7.976, "beta": 123.27}, "sites": [["Sc", "2a", 0, 0, 0], ["Sc", "2a", 0.1857, 0, 0.7158], ["Sc", "2a", 0.4109, 0, 0.2682], ["Sc", "2a", 0.7261, 0, 0.3936], ["Cu", "2a", 0.7018, 0, 0.0043], ["Al", "2a", 0.4541, 0, 0.673]], "relaxed_in": "r²SCAN", "starting_structure": "a calculated one from the Alexandria database"}, "values": {"filled_shells": {"Sc 3d": {"electrons_per_atom": 1.8, "centre_eV": -1.2, "lower_mark_eV": -3.5, "upper_mark_eV": -0.3}, "Cu 3d": {"electrons_per_atom": 9.6, "centre_eV": -3.48, "lower_mark_eV": -3.8, "upper_mark_eV": -3.0}, "Al 3p": {"electrons_per_atom": 2.8, "centre_eV": -2.04, "lower_mark_eV": -4.6, "upper_mark_eV": -0.5}}, "states_at_the_fermi_level_per_eV_per_atom": 0.59, "mean_states_per_eV_per_atom_in_ranges_from_the_fermi_level": {"−1.5 to 0 eV": 0.88, "−0.3 to 0 eV": 0.65, "0 to 0.3 eV": 0.84, "0 to 1.5 eV": 1.13}, "shares_at_the_fermi_level_percent": {"Sc 3d": 75, "Al 3p": 7, "Cu 3d": 2, "the rest": 16}, "states_at_the_fermi_level_per_eV_per_atom_of_its_element": {"Sc 3d": 0.66, "Cu 3d": 0.082, "Al 3p": 0.25}}, "ground_state": {"method": "r²SCAN", "program": "our DFT code", "energy_above_hull_meV_per_atom": 76, "magnetic_order": "ferromagnetic", "kind_of_order_is_decided_in_this_method": false}, "notes_on_the_results": {"notes": ["Within 1.5 eV of the Fermi level the density of states, per eV and atom and averaged over about 0.1 eV, is highest (1.28) at +0.80 eV. Within 1.5 eV of the Fermi level it is lowest (0.55) at the lower end of that range.", "The remaining notes are on the crystal's structure and ground state.", "The magnetic order is undecided, since the lowest states are too close to rank with confidence."]}, "run_times": {"this_property": ["Our DFT code, r²SCAN single point with density of states (6 atoms, 11×11×11 k-mesh, 21×21×21 k-mesh for the density of states, spin-polarised): 5.6 min on 16 vCPUs (AMD EPYC)."]}}